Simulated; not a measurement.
{"formula": "Nb4AlC3", "space_group": "P6_3/mmc", "property": "the elastic constants, and the bulk, shear and Young's moduli", "method": {"name": "small strains, starting from the crystal as relaxed in revPBE+D3", "program": "our DFT code", "run_in": "revPBE+D3", "as_run": ["Our DFT code strained the relaxed crystal, in revPBE+D3."], "in_general": "The cell is strained slightly along each independent direction, its atoms are relaxed, and the elastic constants are read from the stresses, in the ground state's own method and magnetic order. The moduli are Hill's means for a dense polycrystal at 0 K. They say how a perfect crystal gives at first, and nothing of when it yields or breaks. Our DFT code, VASP or ABINIT gives the forces and stresses, and our own scripts fit the constants to them. Outside our DFT code they also relax the atoms, and they correct VASP's stress for its cutoff."}, "notes": ["Our DFT code strained the relaxed crystal, in revPBE+D3."], "caution": "Some of these results are doubtful; see the notes after them.", "values": {"bulk_modulus_in_GPa": 237, "shear_modulus_in_GPa": 164, "Young's_modulus_in_GPa": 399}, "structure": {"cell": {"a": 3.104, "c": 23.932}, "sites": [["Nb", "4e", 0, 0, 0.1581], ["Nb", "4f", "1/3", "2/3", 0.0552], ["Al", "2c", "1/3", "2/3", 0.25], ["C", "2a", 0, 0, 0], ["C", "4f", "1/3", "2/3", 0.6088]], "relaxed_in": "revPBE+D3", "starting_structure": "a calculated one from the Materials Project"}, "notes_on_the_results": {"notes": ["Elastic constants in GPa (atoms relaxed under strains of about 2%, x along a and y in the plane of a and b): C₁₁ = 457, C₁₂ = 134, C₁₃ = 146, C₃₃ = 378, C₄₄ = 188.", "A polycrystal, by Hill's mean: bulk modulus 237 GPa, shear modulus 164 GPa, Young's modulus 399 GPa, Poisson's ratio 0.22.", "A strain moves atoms by up to 0.06 Å, so a constant may depend on the strain's size."]}, "run_times": {"this_calculation": ["Our DFT code, revPBE+D3 relaxation in a fixed cell for the elastic constants, 5 runs (16 atoms, 1,452 k-points): from 15 s (5 steps) to 74 s (7 steps) on 16 vCPUs, summing to 3.6 min.", "Our DFT code, revPBE+D3 single point for the elastic constants (16 atoms, 1,452 k-points): 4 s on 16 vCPUs (AMD EPYC).", "Together these used 58 vCPU-minutes."]}}